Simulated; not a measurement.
{"property": "core-level binding energies and their shifts (XPS)", "surface": "bare TiN(100)", "species": "NEt3 (triethylamine), adsorbed whole. Its N is bonded to 1 Ti of the surface.", "structure_from": "r²SCAN+rVV10 in our DFT code relaxed it, after a search with a learned potential. It's the lowest structure found in which the adsorbate stays whole, and its reactions, which may lead lower, weren't searched for. In that functional it lies at -1.16 eV from the clean slab and the free adsorbate.", "series": ["Core levels after adsorption of NEt3 on the metals, nitrides and oxides that meet in selective deposition, changing the surface"], "slab": "The slab was cut from the bulk crystal, with 4 atomic layers. The lowest 2 are held at the bulk's places. Here its cell has 52 Ti, 53 N, 6 C and 15 H in all, on 1.16 nm², which makes 0.86 of the added species per nm².", "definition": "A binding energy is the energy that takes one electron out of that atom's core shell, with the other electrons relaxed and the nuclei held, as in the main line of an X-ray photoelectron spectrum (XPS). It counts from the Fermi level. For a shift from a gas, the clean face's work function is added. A shift is this line less the other, so that a positive one is a higher binding energy. Its initial-state part is the change in the depth of the shell's Kohn–Sham level without a hole, and its final-state part is the rest, which is negative where the hole is better screened. Satellites, multiplets and vibrations are left out.", "method": "Plane-wave PAW DFT in VASP 6.6.1, in r²SCAN, RPBE and PBEsol, all on that one structure, with a cutoff of 450 eV, real-space projectors, Gaussian smearing of 0.15 eV, a Γ-centred 3×3 mesh, and the Coulomb kernel cut off across the vacuum. The PAW files are Ti_sv, N_GW, C and H. Each energy is the difference of two self-consistent total energies, with and without the hole (ΔSCF). The hole is spherical and has no spin, and the rest of the core is frozen. The runs have no spin. The electron goes to the Fermi level. Our own classical correction, for a charge and its mirror image with the calculated dipole, takes out the repulsion of the hole's periodic images. Charges are Bader's, from critic2, and count the hole's own. They're only a rough guide to a shift, since a hole makes its atom's basin swell, and the border between two atoms of one element moves easily. So a species' gain of Bader electrons overstates what the hole draws from the slab, most of all where its atom is bonded to the surface. A bond here is a distance within about 0.4 Å of the sum of two covalent radii.", "scale": "The calculation gives only differences, so each functional is made to match one measured line of each element, which no shift depends on: N 1s at 405.52 eV in NH3 gas (as given by Jana and Herbert, 2023); C 1s at 290.84 eV in CH4 gas (as given by Wang and Chong, 2025); Ti 2p3/2 at 453.8 eV from the Fermi level in titanium (as given by the X-Ray Data Booklet).", "known_errors": "Our lab check was on faces of metals, clean and with atoms or small molecules. r²SCAN missed 19 measured shifts of the substrate's own top atoms by 0.07 eV on average, or 20% of their mean size (RPBE by 0.06 eV and PBEsol by 0.06 eV), and by 0.1 at most, and had the right sign in 15 of the 15 of 0.2 eV or more. It missed 34 binding energies by 0.20 eV on average, or 0.05% (RPBE by 0.26 eV and PBEsol by 0.27 eV), and by 0.7 at most. In a change of those from one species or surface to another it missed by 0.29 eV, or 23% of the changes' mean size. That met our own marks. It had no case like this one, with such a species on this sort of substrate, so these values' errors may be larger. The scale of Ti is set in a metallic crystal, and carries over to other materials less well. On such scales r²SCAN's binding energies of gases were off from measurements by -0.1 to +0.1 eV for Sn, -1.2 to -0.3 eV for Ti, -1.1 to -0.3 eV for Cr, +0.3 to +0.4 eV for Fe and +0.2 to +0.9 eV for Co (at most 0.3%), and no other element was tested. A distance between such a line and another element's has that error too, and shifts between like compounds should be surer. On the molecules by which we chose the PAW files, r²SCAN's shifts differed on average from those of all-electron PySCF, whose whole core relaxes, by 0.04 eV for N (1%; 8 molecules; 0.02 eV in the final-state part alone), 0.05 eV for C (1%; 10 molecules; 0.03 eV in the final-state part alone) and 0.09 eV for Ti (3%; 3 molecules; 0.10 eV in the final-state part alone). In tests on Al, Cu or Ru, a line moved by 0.02 eV on average and 0.07 at most with the holes twice as far apart, at the same coverage (6 holes, in PBEsol); by 0.01 eV on average and 0.02 at most with a finer k-mesh (6 holes, in PBEsol); by 0.04 eV on average and 0.14 at most with a cutoff of 600 eV and exact projectors (6 holes, in r²SCAN). At the top of a tall species the holes' distance moved one by 0.11 eV. No thicker slab of a metal was tested. No shift of a surface species from a free molecule was checked against measurements, and such a one also has the error of the face's vacuum level. The lines are for this coverage, and include the field of the species in the other cells. In three PBEsol tests outside metals, a quarter of the coverage moved a line by 0.14 to 0.37 eV, or 14 to 27% of the species' change to the vacuum level. A line also depends on its structure: bonds 0.02 Å shorter moved one molecule's Hf 4f by 0.22 eV.", "substrate": {"about": "Its own lines are of a hole in a supercell of 128 atoms of the bulk crystal, at the slab's calculated lattice. The scales' crystals have lattices of their own, so even a pure metal's line can differ a little from the one that sets its scale.", "binding_energy_eV": {"Ti 2p3/2": {"r²SCAN": 454.73, "RPBE": 454.75, "PBEsol": 454.76}, "N 1s": {"r²SCAN": 397.22, "RPBE": 397.22, "PBEsol": 397.43}}, "clean_face's_work_function_eV": {"r²SCAN": 2.71, "RPBE": 2.63, "PBEsol": 2.91}, "work_function_with_the_species_in_r²SCAN_eV": 2.05}, "lines": [{"line": "N 1s", "atom": "N1", "which_is": "N in NEt3, bonded to 3 C, and to Ti of the surface", "atoms_like_it_with_itself": 1, "bond_lengths_ang": {"C": [1.48, 1.48, 1.48], "surface Ti": [2.61]}, "height_over_the_clean_face's_outermost_heavy_atom_ang": 2.6, "doubt": "With a hole in every cell the work function is under 2 eV, so the species probably draws too many electrons. In one such test, putting the holes twice as far apart cut those by 30%, and the line by 0.11 eV.", "binding_energy_eV": {"r²SCAN": 401.03, "RPBE": 400.93, "PBEsol": 400.97}, "shifts": [{"from": "the substrate's own line", "eV": {"r²SCAN": 3.81, "RPBE": 3.71, "PBEsol": 3.54}, "initial-state_part_in_r²SCAN_eV": 2.0, "final-state_part_in_r²SCAN_eV": 1.81}, {"from": "free NEt3's N bonded to 3 C", "eV": {"r²SCAN": -0.44, "RPBE": -0.59, "PBEsol": -0.46}, "initial-state_part_in_r²SCAN_eV": 1.46, "final-state_part_in_r²SCAN_eV": -1.9}], "in_r²SCAN": {"bader_charge_without_and_with_the_hole_e": [-1.1, -1.11], "species'_gain_of_bader_electrons_with_the_hole": 0.38, "correction_for_the_hole's_images_already_included_eV": -0.04}}, {"line": "C 1s", "atom": "C2", "which_is": "C in NEt3, bonded to 2 H, N and C", "atoms_like_it_with_itself": 3, "bond_lengths_ang": {"H": [1.09, 1.1], "N": [1.48], "C": [1.52]}, "height_over_the_clean_face's_outermost_heavy_atom_ang": 3.0, "doubt": "With a hole in every cell the work function is under 2 eV, so the species probably draws too many electrons. In one such test, putting the holes twice as far apart cut those by 30%, and the line by 0.11 eV.", "binding_energy_eV": {"r²SCAN": 287.22, "RPBE": 287.08, "PBEsol": 287.04}, "shifts": [{"from": "free NEt3's C bonded to 2 H, N and C", "eV": {"r²SCAN": -1.12, "RPBE": -1.28, "PBEsol": -1.15}, "initial-state_part_in_r²SCAN_eV": 0.76, "final-state_part_in_r²SCAN_eV": -1.88}], "in_r²SCAN": {"bader_charge_without_and_with_the_hole_e": [0.34, -0.78], "species'_gain_of_bader_electrons_with_the_hole": 0.52, "correction_for_the_hole's_images_already_included_eV": -0.01}}, {"line": "C 1s", "atom": "C3", "which_is": "C in NEt3, bonded to 3 H and C", "atoms_like_it_with_itself": 3, "bond_lengths_ang": {"H": [1.09, 1.09, 1.1], "C": [1.52]}, "height_over_the_clean_face's_outermost_heavy_atom_ang": 2.8, "doubt": "With a hole in every cell the work function is under 2 eV, so the species probably draws too many electrons. In one such test, putting the holes twice as far apart cut those by 30%, and the line by 0.11 eV.", "binding_energy_eV": {"r²SCAN": 286.36, "RPBE": 286.22, "PBEsol": 286.16}, "shifts": [{"from": "free NEt3's C bonded to 3 H and C", "eV": {"r²SCAN": -1.29, "RPBE": -1.48, "PBEsol": -1.33}, "initial-state_part_in_r²SCAN_eV": 0.88, "final-state_part_in_r²SCAN_eV": -2.17}], "in_r²SCAN": {"bader_charge_without_and_with_the_hole_e": [-0.02, -1.16], "species'_gain_of_bader_electrons_with_the_hole": 0.54, "correction_for_the_hole's_images_already_included_eV": -0.01}}, {"line": "Ti 2p3/2", "atom": "Ti4", "which_is": "surface Ti bonded to 5 N, and to N of the species", "atoms_like_it_with_itself": 1, "bond_lengths_ang": {"N": [2.08, 2.12, 2.12, 2.12, 2.12], "species N": [2.61]}, "height_over_the_clean_face's_outermost_heavy_atom_ang": -0.1, "binding_energy_eV": {"r²SCAN": 454.91, "RPBE": 454.9, "PBEsol": 454.91}, "shifts": [{"from": "the substrate's own line", "eV": {"r²SCAN": 0.18, "RPBE": 0.14, "PBEsol": 0.15}, "initial-state_part_in_r²SCAN_eV": 0.29, "final-state_part_in_r²SCAN_eV": -0.11}], "in_r²SCAN": {"bader_charge_without_and_with_the_hole_e": [1.85, 1.47], "correction_for_the_hole's_images_already_included_eV": 0.0}}], "agreement_of_the_functionals": {"shifts_whose_sign_they_agree_on": 5, "shifts_whose_sign_they_disagree_on": 0, "their_mean_span": "0.16 eV, or 12% of the shifts' mean size"}, "clean_face's_top_atoms'_binding_energies_in_r²SCAN_eV": ["N bonded to 5 Ti, 0.0 Å deep: 396.83", "Ti bonded to 5 N, 0.2 Å deep: 454.80", "N bonded to 6 Ti, 2.2 Å deep: 397.44", "Ti bonded to 6 N, 2.2 Å deep: 454.55"], "structure": {"about": "In Å, with z along the outward normal. The atoms with lines are numbered, and the rest of the species and the slab's nearest atoms follow.", "cell_ang": [[10.77, 0.0, 0.0], [0.0, 10.77, 0.0], [0.0, 0.0, 22.0]], "atoms": ["N1 0.00 0.00 0.00", "C2 -0.57 1.28 0.48", "C3 -2.07 1.43 0.28", "Ti4 0.00 0.00 -2.61", "C 2.12 -1.35 0.28", "C 1.41 -0.03 0.48", "C -0.77 -1.16 0.49", "C -0.87 -1.31 2.01", "H 1.98 -2.04 1.12", "H 3.19 -1.20 0.14", "H 1.71 -1.89 -0.59", "H 1.44 0.25 1.54", "H 1.93 0.76 -0.07", "H -0.32 -2.06 0.06", "H -1.77 -1.09 0.06", "H 0.11 -1.44 2.48", "H -1.46 -2.20 2.24", "H -1.36 -0.46 2.48", "H -0.05 2.07 -0.07", "H -0.33 1.42 1.54", "H -2.35 2.48 0.15", "H -2.64 1.03 1.12", "H -2.41 0.85 -0.59", "N 0.00 0.00 -4.68", "N 0.41 -2.08 -2.57", "N 2.08 0.42 -2.57", "N -2.08 -0.43 -2.57", "N -0.41 2.08 -2.57", "Ti 2.49 -1.66 -2.71", "Ti -2.49 1.66 -2.71", "N 6.21 1.24 -2.56", "N 2.90 -3.73 -2.56", "Ti -2.05 -0.41 -4.71", "Ti 0.42 -2.06 -4.71", "Ti -0.41 2.05 -4.71", "Ti 2.05 0.41 -4.71", "Ti -1.66 -2.49 -2.72", "Ti 1.66 2.49 -2.72", "N -6.21 -1.24 -2.56", "N -2.90 3.73 -2.56", "Ti 0.83 -4.15 -2.72", "Ti -4.15 -0.83 -2.72", "Ti -0.83 4.15 -2.72", "Ti 4.15 0.83 -2.72"]}, "run_times": ["the ground state of a slab in VASP, in PBEsol and then RPBE and then r²SCAN (126 atoms): 3,202 s on 16 vCPUs (AMD EPYC).", "a core hole of a slab in VASP, in PBEsol and then RPBE and then r²SCAN, 4 runs (126 atoms): 2,940 to 5,147 s each on 16 vCPUs (AMD EPYC, Intel Xeon)."]}